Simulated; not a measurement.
{"formula": "ZnSnN2", "space_group": "I-42d", "property": "point defect", "of": {"defect": "C on N's site"}, "method": {"name": "r²SCAN supercell at one k-point, searched from several starting structures in PBEsol, corrected for its size, and set against HSE06's band edges", "program": "VASP 6.6.1, with our DFT code for the band edges and the permittivity, and pydefect 0.10.1 for the correction", "known_error": "Twenty-four acceptors' levels were 0.26 eV from measured ones on average, and mostly too deep; formation energies were 0.5 eV off for Schottky and Frenkel pairs, nearly all in halides, and a like calculation of neutral oxygen vacancies was 0.8 eV off."}, "notes": ["Charges from +3 to −1 were calculated, in a supercell of 64 atoms whose images lie 9.5 Å apart. There, at one mean-value k-point, away from Γ, VASP relaxed 16 defect structures with PBEsol, and then, with r²SCAN, the best at each charge that the defect held. A relaxation stops, often at its first step in the second functional, once it is predicted to gain under 4 meV more in the first or 8 meV in the second, and that gain is counted. One that runs out of steps may have up to 50 meV left. The size correction (after Kumagai and Oba) uses a static permittivity of 12.5 to 12.8 by axis, from our DFT code's perturbation theory with r²SCAN. That functional gives this crystal a direct gap of only 0.39 eV, so the permittivity is a rough one, from a coarse k-mesh that avoids the points of high symmetry."], "caution": "Some of these results are doubtful; see the notes after them.", "structure": {"cell": {"a": 4.745, "c": 9.575}, "sites": [["Zn", "4a", 0, 0, 0], ["Sn", "4b", 0, 0, 0.5], ["N", "8d", 0.2468, 0.25, 0.125]], "relaxed_in": "r²SCAN", "starting_structure": "a calculated one from the Open Quantum Materials Database"}, "values": {"host_band_gap_eV": 1.17, "stable_charges": null, "transition_levels": [{"charges": "+2/+1", "above_valence_band_eV": null, "below_conduction_band_eV": null}, {"charges": "+1/0", "above_valence_band_eV": null, "below_conduction_band_eV": null}, {"charges": "0/-1", "above_valence_band_eV": 1.05, "below_conduction_band_eV": 0.12}], "formation_energy_with_fermi_level_at_valence_band_top_eV": {"+3": 3.32, "+2": 2.34, "+1": null, "0": 3.15, "-1": 4.2}, "formation_energy_with_fermi_level_in_mid_gap_eV": null, "growth_for_these_energies": {"chemical_potentials_from_elements_at_0_K_eV": {"C": -0.27, "N": -0.16}, "in_equilibrium_with": ["elemental Sn", "elemental Zn", "solid ZnCN₂ from the Materials Project"]}, "unpaired_electrons": {"+2": 1, "0": 1, "-1": 0}}, "ground_state": {"method": "r²SCAN", "program": "our DFT code", "energy_above_hull_meV_per_atom": 8, "magnetic_order": "none"}, "notes_on_the_results": {"notes": ["Aligned by the mean electrostatic potential, HSE06's valence-band top lies 0.58 eV below r²SCAN's, and its conduction-band bottom 0.19 eV above r²SCAN's, whose gap is 0.41 eV with the supercell's settings. These values leave out spin–orbit coupling, which hardly changes the ground state's gap. Unless it is said below, a deep level stays put while those edges move, so its depth changes by that edge's shift.", "The level (+1/0) isn't given: a further electron may well be held like the one before it, but this method can't show how deeply. Whatever that state's energy, the charges +2 and 0 cross 0.40 eV above the valence-band top and 0.77 eV below the conduction-band bottom. The charge of 0 may not be stable at all, since the state at a charge of +1 may lie lower.", "At a charge of −1, it has 2 Zn at 2.00 Å and 2 Sn at 2.08 Å, where N had 2 Zn at 2.05 Å and 2 Sn at 2.07 Å. At a charge of 0, with one unpaired electron and 36% of the atoms' spin on one C, it has 2 Zn at 2.04 to 2.07 Å and 2 Sn at 2.12 Å, where N had 2 Zn at 2.05 Å and 2 Sn at 2.07 Å. At a charge of +2, with one unpaired electron and 44% of the atoms' spin on one N, it has 1 N at 1.24 Å and 2 Sn at 2.18 to 2.22 Å, where N had 2 Zn at 2.05 Å and 2 Sn at 2.07 Å (of which 2 Zn are now 2.51 to 2.67 Å away), and one N atom has moved 2.4 Å towards the defect's site.", "By these energies the crystal can't form from N₂ at 1000 K and 1 bar (−1.03 eV for N), so the growth that needs the least of that gas is taken, whether or not it is the best.", "These further numbers aren't settled. By r²SCAN's own states, at +3, +2, +1, 0 and −1, (+2/+1) lies 0.51 eV inside the conduction band.", "There is only a bound on the energy at a charge of +1, so the levels on either side aren't settled, and nor is the energy in mid-gap.", "These numbers aren't settled, and are only for information. The charges that came out stable are +2, 0 and −1. With the Fermi level at the valence-band top, the formation energy came out at 3.48 eV or less at a charge of +1. A bound isn't a run's energy, but that of the next charge with a weakly bound carrier added. Counted from the valence-band top, the runs put the level (+2/0) at 0.40 eV. In mid-gap the formation energy came out at 3.15 eV.", "The level (0/−1) lies inside r²SCAN's own conduction band, and would leave the gap if it moved with that edge to HSE06's. Only the nearest neighbours are listed, so longer bonds may be left out.", "The remaining notes are on the crystal's structure and ground state.", "The crystal lies 8 meV per atom above another structure of this formula, one from the Materials Project in space group Pna2_1.", "In r²SCAN, a gap as narrow as this crystal's is often half the real one, or less."]}, "run_times": {"this_property": ["Our DFT code, r²SCAN single point (8 atoms, 75 k-points): 5 s on 4 vCPUs (AMD EPYC).", "Our DFT code, HSE06 single point (8 atoms, 147 k-points): 7.5 min on 16 vCPUs (AMD EPYC).", "Our DFT code, r²SCAN single point with band energies (8 atoms, 6×6×6 k-mesh, bands at 4 k-points): 9 s on 4 vCPUs (AMD EPYC).", "Our DFT code, r²SCAN DFPT permittivity and Born charges with their ground state (8 atoms, 75 k-points): 3.1 min on 4 vCPUs (AMD EPYC).", "Our DFT code, r²SCAN DFPT Γ-point phonons with their ground state (8 atoms, 75 k-points): 10 min on 4 vCPUs (AMD EPYC).", "pydefect, finite-size charge corrections, 17 runs: 2 to 3 s each on 4 vCPUs, summing to 41 s.", "Its runs, timed or not, include those on the perfect crystal, and any on an element, but not those behind its hull of competing phases."]}}